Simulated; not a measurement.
{"formula": "FeRu4ZnGa2", "space_group": "P4/mmm", "property": "magnetocrystalline anisotropy and orbital moments", "method": {"name": "r²SCAN with spin–orbit coupling, in the projected form, by second variation, summed by tetrahedra", "program": "dft", "known_error": "On 20 ferromagnetic metals in our tests, given their measured structures and orders, it had the measured easy direction for 16 and the anisotropy constant within a factor of two for 10, but another order can reverse its sign. r²SCAN has no unique form for spins that can tilt. On 60 random magnets with small cells, in the DFT code but with smearing, older PAW data and coarser k-meshes, the spin–orbit part in its multicollinear form, which we trust less, differed from the projected form's by a median of 21%, and had the other sign for 6. In the projected form, second variation came within 10% of self-consistent runs for 56 of the 58 of those that had both."}, "notes": ["In the calculated order, spins are opposed in half of the Fe–Fe pairs at 4.21 Å and in all at 5.95 Å. The real crystal's pattern can be another.", "The anisotropy is for 0 K, and includes the dipolar energy. We haven't tested the orbital moments against measurements.", "The remaining notes are on the crystal's structure and ground state.", "r²SCAN puts the magnetic metals Cr, Fe and Co too low in energy beside many of their compounds, so one that has been made can seem unstable, most of all where that element is among its competing phases.", "r²SCAN can give a metal moments that are too large, or that the real one lacks, and can choose the wrong order."], "structure": {"cell": {"a": 4.21, "c": 5.988}, "sites": [["Fe", "1a", 0, 0, 0], ["Ru", "4i", 0, 0.5, 0.2461], ["Zn", "1d", 0.5, 0.5, 0.5], ["Ga", "1b", 0, 0, 0.5], ["Ga", "1c", 0.5, 0.5, 0]], "relaxed_in": "r²SCAN", "starting_structure": "a calculated one from the Open Quantum Materials Database"}, "values": {"anisotropy_constant_MJ_per_m3": 0.16, "anisotropy_energy_meV_per_magnetic_atom": 0.11, "easy_axis": "c", "hard_axis": "a", "direction_is_clear_of_the_k_point_error": true, "orbital_moments_μB": {"spins along c": {"Fe": 0.06, "Ru": -0.008}, "spins along b": {"Fe": 0.055, "Ru": -0.002}}}, "ground_state": {"method": "r²SCAN", "program": "dft", "energy_above_hull_meV_per_atom": 43, "magnetic_order": "antiferromagnetic"}, "notes_on_the_results": {"notes": ["Spin–orbit coupling is added to the collinear state by second variation. In r²SCAN the spin moments within atomic spheres are Fe ±2.95; Ru ±0.19 and 0.00 μB.", "The easiest direction is c. Spins along b cost 0.109 meV per magnetic atom more, and along a, the hardest, 0.570. The barrier between the first two is K = 0.165 MJ/m³, to within about 0.035 from the k-points and how they are summed. The order has less symmetry than the crystal, and this is for the domain whose spins are reversed by the shortest step along b and kept by that along a.", "In meV per magnetic atom, the energy along b less that along c is made of +0.110 from spin–orbit coupling in second variation with smearing, −0.023 from removing the smearing and +0.022 from the dipolar fields between the atoms (without a sample's shape). Half the change in each element's spin–orbit energy is Fe −0.029, Ru +0.109, Zn +0.002, Ga +0.009. That splits what two elements cause together equally between them, and would add up to the first part if second order were exact.", "Orbital moments are means over a site's atoms, projected on orthogonalised (Löwdin) atomic orbitals, in second variation, and positive where parallel to the atom's spin.", "The dipolar part is summed over the spin density of the run without spin–orbit coupling. It leaves out each atom's field on itself, taking an atom to be all the points that lie nearest to it.", "In its projected form, r²SCAN sees the spin density only along the direction that is being tested, so a tilt of the spins away from that direction has no exchange field.", "By the DFT code's own check, the state without spin–orbit coupling may be unstable. No lower one was sought, and it could have another anisotropy.", "The finest k-mesh has 6,075 points. The directions' energies are summed on it by tetrahedra, which have no smearing but converge more slowly with the k-mesh. The density, the spin and orbital moments and the elements' shares have a Gaussian smearing of 0.1 eV. The PAW data and the cutoff, of 561 eV, are the defaults of the DFT code."]}, "run_times": {"this_property": ["r²SCAN single point (16 atoms, 225 k-points, spin-polarised): 2.7 min on 8 vCPUs (Intel Xeon).", "NumPy and SciPy, dipolar sum over the spin density: 11 s on 8 vCPUs (Intel Xeon).", "r²SCAN single point with force-theorem magnetic anisotropy, continued from the converged state, 2 runs (16 atoms, 225 k-points, spin-polarised): 14 min (1,800-point k-mesh for the non-self-consistent bands) and 26 min (6,075-point k-mesh for the non-self-consistent bands) on 8 vCPUs (Intel Xeon).", "Together these used 5.8 vCPU-hours."]}}